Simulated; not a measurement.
{"formula": "Sr2Pd3AuSn4", "space_group": "P-4m2", "property": "orbital make-up of the electronic states", "method": {"name": "r²SCAN, with Löwdin's projections of the states", "program": "our DFT code", "known_error": "In our tests on 61 crystals, our DFT code and VASP agreed within 0.05 eV on a centre and 1 point on a share nine times in ten, but another choice of orbitals often changes a share by 10 to 60% of itself, and typically moves a centre by 0.1 eV, or by 0.3 for an early metal's d and 0.7 for a metal's p."}, "notes": ["Our DFT code projects the states on free atoms' orbitals, made orthogonal by Löwdin's method, and our own script averages over energy, so counts and shares are approximate.", "A shell's centre is the mean energy of the middle 80% of its filled states, over all its element's atoms, and its marks are the means around their 10% and 90% points. Its count includes its share of the bonds, so a formally empty shell has one too.", "Energies are from the Fermi level, and states are counted down to −12 eV, or −17 for Sn 5s and Sn 5p. A shell may have gaps between its marks, so its centre is a mean and needn't be a level. Weight in a distant band can pull a mark far out, and the centre too.", "Densities of states are of both spins, and are converged to about 5%, except beside narrow peaks and in dips. Those at the Fermi level are averaged over about 0.1 eV, so beside a steep edge they take in its tail.", "The rest of the states lies in shells that aren't named, such as most elements' outer s, or in no orbital, as between the atoms. Most metals' empty p shells aren't projected on, so their neighbours' counts and shares take in part of that weight.", "The empty d shell of Sr is projected on for the shares, and not for the counts.", "The d shell of Sr is wide enough to take in part of the neighbours' states, so its weight at the Fermi level can be too high.", "These states are calculated without spin–orbit coupling, which would split Au 5d and Sn 5p."], "values": {"filled_shells": {"Pd 4d": {"electrons_per_atom": 9.4, "centre_eV": -3.24, "lower_mark_eV": -4.5, "upper_mark_eV": -1.9}, "Au 5d": {"electrons_per_atom": 9.7, "centre_eV": -5.06, "lower_mark_eV": -5.9, "upper_mark_eV": -3.6}, "Sn 5s": {"electrons_per_atom": 1.5, "centre_eV": -7.51, "lower_mark_eV": -9.3, "upper_mark_eV": -2.1}, "Sn 5p": {"electrons_per_atom": 3.0, "centre_eV": -2.79, "lower_mark_eV": -5.8, "upper_mark_eV": -0.4}}, "states_at_the_fermi_level_per_eV_per_atom": 0.43, "mean_states_per_eV_per_atom_in_ranges_from_the_fermi_level": {"−1.5 to 0 eV": 0.51, "−0.3 to 0 eV": 0.46, "0 to 0.3 eV": 0.45, "0 to 1.5 eV": 0.38}, "shares_at_the_fermi_level_percent": {"Sn 5p": 48, "Sr 4d": 20, "Pd 4d": 16, "Sn 5s": 5, "Au 5d": 3, "the rest": 7}, "states_at_the_fermi_level_per_eV_per_atom_of_its_element": {"Sr 4d": 0.43, "Pd 4d": 0.23, "Au 5d": 0.12, "Sn 5s": 0.053, "Sn 5p": 0.51}}, "structure": {"cell": {"a": 4.665, "c": 10.871}, "sites": [["Sr", "2g", 0, 0.5, 0.2458], ["Pd", "1a", 0, 0, 0], ["Pd", "2g", 0, 0.5, 0.627], ["Au", "1b", 0.5, 0.5, 0], ["Sn", "1c", 0.5, 0.5, 0.5], ["Sn", "1d", 0, 0, 0.5], ["Sn", "2g", 0, 0.5, 0.8714]], "relaxed_in": "r²SCAN", "starting_structure": "a calculated one from the Alexandria database"}, "ground_state": {"method": "r²SCAN", "program": "our DFT code", "energy_above_hull_meV_per_atom": 13, "magnetic_order": "none"}, "notes_on_the_results": {"notes": ["Within 1.5 eV of the Fermi level the density of states, per eV and atom and averaged over about 0.1 eV, is highest (0.56) at −1.20 eV. Within 1.5 eV of the Fermi level it is lowest (0.31) at the upper end of that range."]}, "run_times": {"this_property": ["Our DFT code, r²SCAN single point with density of states, 2 runs (10 atoms, 256 k-points, 1,176-point k-mesh for the density of states): 39 to 51 s each on 16 vCPUs (AMD EPYC).", "Of these, the runs added for the analysis of the shells (methods run: r²SCAN) used 10 vCPU-minutes.", "Of these, the runs added for the analysis of the Fermi level (methods run: r²SCAN) used 14 vCPU-minutes.", "A calculation may also rest on runs that weren't added for it."]}}